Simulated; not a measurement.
{"formula": "Ba4Ti3O10", "space_group": "Fmm2", "property": "point defect", "of": {"defect": "Al on Ti's site", "site": ["Ti", "8c", 0, 0.1374, 0.4879]}, "method": {"name": "r²SCAN supercell at one k-point, searched from several starting structures in PBEsol, relaxed in VASP, given its energies by single points in our DFT code, corrected for its size, and set against HSE06's band edges", "program": "VASP 6.6.1 for the supercells' structures, with our DFT code for their energies, our DFT code for the band edges and the permittivity, and pydefect 0.10.1 for the correction", "known_error": "Twenty-four acceptors' levels were 0.26 eV from measured ones on average, and mostly too deep, and localised holes were up to 0.8 eV too deep; formation energies were 0.5 eV off for Schottky and Frenkel pairs, nearly all in halides, and a like calculation of neutral oxygen vacancies was 0.8 eV off. All those tests but the oxygen vacancies' had VASP's energies for the supercells, and not our DFT code's. The cells weren't relaxed again in our DFT code, which would usually change the energies only slightly. A capture's relaxation and emission peak are more sensitive to that."}, "notes": ["The remaining notes are on the crystal's structure and ground state.", "The gap in r²SCAN is typically 20 to 30% too narrow, by our tests."], "caution": "Some of these results are doubtful; see the notes after them.", "values": {"host_band_gap_eV": 3.84, "stable_charges": null, "transition_levels": [{"charges": "+1/0", "above_valence_band_eV": null, "below_conduction_band_eV": null}, {"charges": "0/-1", "above_valence_band_eV": null, "below_conduction_band_eV": null}], "formation_energy_with_fermi_level_at_valence_band_top_eV": {"+1": null, "0": 1.52, "-1": 2.43}, "formation_energy_with_fermi_level_in_mid_gap_eV": 0.51, "growth_for_these_energies": {"favours_the_defect": "most", "chemical_potentials_from_elements_at_0_K_eV": {"Al": -7.01, "Ti": -8.88}, "in_equilibrium_with": ["O₂ gas at 1000 K and 1 bar", "solid Ba₂TiO₄ from the Materials Project", "solid BaTiO₃ from the Materials Project", "solid BaAl₂O₄ from the Materials Project"]}, "unpaired_electrons": {"+1": null, "0": 1, "-1": 0}, "capture_of_a_carrier": {"charge_before": 0, "captures": "electron", "zero_phonon_line_eV": 2.93, "relaxation_energy_eV": 1.12, "mean_phonon_energy_meV": 54, "huang_rhys_factor": 20.7, "classical_barrier_to_nonradiative_capture_eV": 0.74, "emission_peak_if_radiative_eV": 1.81, "emission_width_at_300_K_eV": 0.66}}, "structure": {"cell": {"a": 5.701, "b": 29.168, "c": 5.722}, "sites": [["Ba", "8c", 0, 0.0677, 0], ["Ba", "8c", 0, 0.2016, 0.0016], ["Ti", "4a", 0, 0, 0.4855], ["Ti", "8c", 0, 0.1374, 0.4879], ["O", "8c", 0, 0.068, 0.5158], ["O", "8c", 0, 0.2036, 0.5152], ["O", "8d", 0.244, 0, 0.2691], ["O", "16e", 0.2446, 0.1369, 0.2669]], "relaxed_in": "r²SCAN", "starting_structure": "a calculated one from the Materials Project"}, "ground_state": {"method": "r²SCAN", "program": "our DFT code", "energy_above_hull_meV_per_atom": 3, "magnetic_order": "none"}, "notes_on_the_results": {"notes": ["Charges from +3 to −1 were calculated, in a supercell of 85 atoms whose images lie 9.0 Å apart. There, at one mean-value k-point, away from Γ, VASP relaxed 15 defect structures with PBEsol, and then, with r²SCAN, the best at each charge that the defect held. A relaxation stops, often at its first step in the second functional, once it is predicted to gain under 4 meV more in the first or 8 meV in the second, and that gain is counted. One that runs out of steps may have up to 50 meV left. The size correction (after Kumagai and Oba) uses a static permittivity of 29 to 44 by axis. Of two sites it is on the one that is lowest at a charge of −1, by 0.11 eV in PBEsol. Its other charges were started only there, and on another site its levels may differ.", "Aligned by the mean electrostatic potential, HSE06's valence-band top lies 0.72 eV below r²SCAN's, and its conduction-band bottom 0.43 eV above r²SCAN's, whose gap is 2.69 eV with the supercell's settings. Unless it is said below, a deep level stays put while those edges move, so its depth changes by that edge's shift.", "The formation energies and levels are from single points in our DFT code with r²SCAN, at the same k-point, on the structures that VASP relaxed: the perfect cell's and the defect's at charges of +2, +1, 0 and −1, and also as the trapped hole distorts it. The elements' energies are our DFT code's too, as the chemical potentials are. The structures, the spins, the orbitals that decide which states count and the relaxation that follows a capture are VASP's. So are r²SCAN's own gap and band edges above, and the energy by which the perfect crystal traps a carrier, which therefore compares only roughly with the energies here.", "The level (+1/0) isn't settled, since if the localised hole comes out too deep, it comes out too near the valence band. At the level (0/−1) the hole is localised on a pair of O that were 2.79 Å apart. Its energy is taken from the orbital that it empties, in the distorted cell with that orbital filled, since r²SCAN would spread it out, and moves with the valence-band top from r²SCAN to HSE06.", "At a charge of −1, it has 6 O at 1.91 to 2.06 Å, where Ti had 6 O at 1.88 to 2.16 Å. At a charge of +1, it has 6 O at 1.83 to 2.09 Å, where Ti had 6 O at 1.88 to 2.16 Å, and lies 0.4 Å off the site, and two O have formed a bond of 1.56 Å. At a charge of 0 the defect has the localised hole. It is shared by two O, which close from 2.79 to 2.46 Å and hold 46% and 38% of its orbital.", "These energies put the crystal 3 meV per atom above its competing phases of other formulas, which is within the functional's error, so it is taken as level with them, which narrows the chemical potentials' range or fixes them.", "At a charge of 0 the defect can capture an electron from the conduction-band bottom, which frees 2.93 eV. The atoms then move, by 2.3 amu^½ Å in mass-weighted distance, and give 1.12 eV to phonons, so the emission peaks at 1.81 eV. Of that relaxation, 0.30 eV is the correction for the cell's size, mostly for the ions' polarisation beyond it. The motion and its forces are only those within the cell. By the forces that set off that motion, the phonons' mean energy is 54 meV, and so the Huang–Rhys factor is 21. That makes the band 0.58 eV wide at half its height in the cold, and 0.66 eV at 300 K. The two states' parabolas cross 0.74 eV up, which is the classical barrier to capture without light. Any error in HSE06's gap passes into these energies. Stiff modes rule the phonons' mean energy, so the Huang–Rhys factor is a lower bound. The electron is taken from its band's edge, though by this method it first traps itself in this crystal, by 0.37 eV, which would lower the zero-phonon line by as much. In our tests in GaN, this method's emission peaks were 0.15 to 0.9 eV too low.", "By this method a hole also traps itself in the perfect crystal, by 0.42 eV, so no more than the rest of its depth binds it to the defect.", "O₂ is taken as no richer than at 1000 K and 1 bar, and all else is at 0 K. With the Fermi level less than 1.41 eV below the conduction-band bottom its energy is below zero, so it would form until it had pushed the Fermi level back.", "The charge 0 is stable by only 0.23 eV, which is within this method's error, so it may not be stable at all. This Al has no valence electron left to give once the defect's charge is −1, so at +1 the further holes are on the host's atoms. Only the nearest neighbours are listed, so longer bonds may be left out. In such a compound of Ti, HSE06's gap may be too wide as well as too narrow, and the levels' depths err with it. The edges' error also passes into the formation energies of charged states, and of those with a shallow or localised carrier.", "With two or more holes, this defect may have a lower structure than the search found, since two O atoms can then bond, and not every pair was tried. So the values that this is likeliest to change aren't given, and the others are for the structures that were found."]}, "run_times": {"this_property": ["Our DFT code, r²SCAN single point, 7 runs: from 17 s (17 atoms, 40 k-points) to 1.7 min (85 atoms, 1 k-point, spin-polarised) on 4 vCPUs, summing to 5.4 min.", "Our DFT code, HSE06 single point with band energies (17 atoms, 49 k-points, bands at 4 k-points): 2.2 min on 16 vCPUs (AMD EPYC).", "Our DFT code, r²SCAN single point with band energies, 2 runs (17 atoms, 81 k-points): 24 s (bands at 4 k-points) and 32 s (bands at 15 k-points) on 4 vCPUs.", "Our DFT code, r²SCAN DFPT Γ-point phonons, permittivity and Born charges with their ground state (17 atoms, 60 k-points, further k-points of its own for the field's response): 45 s on 16 vCPUs (AMD EPYC).", "pydefect, finite-size charge corrections, 25 runs: 2 to 5 s each on 4 vCPUs (AMD EPYC), summing to 68 s.", "Its runs, timed or not, include those on the perfect crystal, and any on an element, but not those behind its hull of competing phases."]}}